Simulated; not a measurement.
{"film": "amorphous In–Ga–Zn oxide (In:Ga:Zn = 1:3:6)", "defect": "one H in an oxygen vacancy", "series": "Single H atoms in oxygen vacancies in amorphous In–Ga–Zn oxide (In:Ga:Zn = 1:3:6), from site to site", "method": "Plane-wave PAW DFT in our DFT code, at the one k-point (¼, ¼, ¼) and at the film's own fixed lattice. r²SCAN found the structures, with the middle of a smooth cutoff at 330 eV in the searches and then at 540 eV. HSE06, DD-PBE0 and HISS are single points at those structures, at 510 eV. DD-PBE0 has 1/ε∞ = 0.288 of exact exchange, by the film's calculated ε∞, and HISS is a double range-separated hybrid. An even number of electrons was relaxed without spin, and then tested for a lower magnetic state in r²SCAN, but in the hybrids only at saddles with a narrow gap. \"HSE06, relaxed\" is no single point, but has each structure converged again in HSE06. At each charge DFT relaxed starting structures about the site, and for a full shell that stayed there a learned potential proposed more. The lowest form at the site was taken, which needn't be the lowest in the cell. Where hops were searched, it then settled, step by step, into any lower minimum that it reaches with its electrons kept, either over less than 0.2 eV or, if that minimum is no hop away, by a way no higher than its lowest hop. Values are for the settled form unless they say otherwise. Only forms with the H on metal were searched, and a hydroxyl beside trapped electrons may lie lower. Further electrons count as the defect's if a metal within 4.2 Å of the H has a good share of them, so their trap may be a new bond beside it. Some starts at −1 moved metals or an O by 1 to 3 Å to make room for one, and how fast such a form arises is unknown. The learned potential followed up only the first round of those starts, and only where that gave a new or lower form. A formation energy has the Fermi level at the conduction edge, counts O from ½O₂ and H from ½H₂ at rest, and has Kumagai and Oba's correction for a charge's images. A level (q/q′) is the Fermi level at which those charges tie. Levels are counted from the same method's conduction edge in the perfect cell, with its atoms at rest, so a negative one is in the gap and a positive one in the band. That edge is at Γ, from a 2×2×2 mesh. Electrons that spread over more than a quarter of the atoms are the band's, and give no value. Atoms' shares and charges, lengths and harmonic wavenumbers are r²SCAN's. A free energy adds the ideal gas and three modes for each atom that comes or goes, and no other change in the film's vibrations or edges. To see whether the glass itself had relaxed, each full shell's form was undone, with any missing O put back in the best of up to 25 holes. A form one hop away wasn't, and may include such a gain. It's the end of one of the lowest few hops, and others may end lower. In, Ga and Zn count as bonded to O within 2.65, 2.35 and 2.5 Å, and to H within 2.45, 2.2 and 2.25. A bond to O is broken or made if it passes that by 0.15 Å on both sides. Coordinates are in Å from the O, the vacant site, the H or the middle of two H.", "film's_making": "The film is modelled by 8 cubic, periodic and stoichiometric cells of 154 atoms, with no surface and no hydrogen of their own. A learned potential cooled each from a melt, at 10 K/ps from 1,900 to 700 K, at no pressure. r²SCAN relaxed the cells to zero pressure, though a cube keeps a shear stress of about 1 GPa, and aged them: it put a vacancy (neutral, and +2) or a proton at each O, or a hydride beside each metal atom, relaxed, undid that and relaxed again, and kept any form that was over 0.04 eV lower with no O–O or metal–metal bond. A wider search can still find lower ones. A sputtered or ALD film isn't made so, and its structure may differ.", "known_errors": "At 34 sites r²SCAN's search was repeated with twice the effort and another seed. Of their 60 forms, 49 kept their energy within 0.05 eV. Seven came out lower, by up to 0.4 eV (about 30% of r²SCAN's gap), and four higher, by up to 0.75. Forms in five compositions were relaxed again in cells eight times as large, in r²SCAN at the lower cutoff and with no new search. Some bare vacancies then gave their electrons to the band, and fell by 0.4 to 1.5 eV (30% of r²SCAN's gap or more), so the small cell can hold forms that a film wouldn't. They were all three neutral ones whose filled level lay within 0.3 eV of the conduction edge, three of 13 from there to 0.7, and seven of nine at +1 within 0.6, but none of 13 deeper forms. With electrons kept at the defect, 39 levels moved by 0.05 eV (root mean square; 4% of that gap), and 81 formation energies by 0.06, but 20 others, in which more than five atoms move over 0.5 Å, by 0.18 (15%). At the same structures, 16 r²SCAN levels differed in VASP by 0.04 eV, and 40 formation energies by 0.07 (root mean squares; 3 and 5% of the gap). From each method's conduction edge, 29 levels lay on average 0.57 eV higher in r²SCAN than in the RPA with G₀W₀'s edge, and 0.40 higher in HSE06 (19 and 14% of G₀W₀'s gap). DD-PBE0's and HISS's differed from the RPA's by 2 and 5% of it (root mean squares), though their gaps are 17% wider. Those tests were made before starts that rearrange the film were added at −1. With about twice the starts, that form's energy then stayed within 0.05 eV at 11 of 16 sites, fell at two, by up to 0.7 eV (about half of r²SCAN's gap), and rose at three, by up to 0.5. In cells eight times as large, 20 forms with two electrons trapped beside one H were relaxed again too. Five of the nine whose filled level lay over r²SCAN's conduction edge or within 0.3 eV of it gave them to the band, but none of 11 deeper ones. With their electrons kept, their levels moved by 0.05 eV (root mean square; 3% of r²SCAN's gap). ", "lab_check": "We found no measured thermodynamic level or formation energy of this defect in an amorphous film, so those and their trends with composition are unchecked. In crystalline ZnO, r²SCAN makes H on an O site a shallow donor, as is observed. Five of hydrogen's harmonic wavenumbers in crystalline ZnO and In₂O₃ were 5.3% from measured ones in r²SCAN (root mean square, with the stretches' anharmonicity taken out), which just misses our bar of 5%. This defect's two were 8% low and 5% high. HSE06's gap of amorphous InGaZnO₄ is 21% under measured ones, and DD-PBE0's and HISS's are 8 to 9% over.", "cell": {"atoms": "In7 Ga21 Zn42 O84", "side_Å": 12.53, "film's_density_g/cm³": 5.44}, "site": "cell 3, site 127 (InZn2), an O that was chosen at random, apart from its cell's others", "that_O_in_the_perfect_film": {"its_metals_(and_how_many_O_each_has)": "Zn at 1.95 Å (4 O), Zn at 1.97 Å (4 O), In at 2.06 Å (5 O)", "Bader_charge_e": -1.27, "electron's_potential_energy_over_the_mean_at_O_eV": 0.35, "atoms_within_3.5_Å_xyz": "O 0.00 0.00 0.00; Zn 0.80 1.43 -1.05; Zn -1.62 0.70 0.87; In 1.59 -0.79 1.05; Zn 1.04 -1.28 -2.34; Zn -2.22 -0.99 -1.53; O -2.73 0.77 -0.71; O 1.87 -2.17 -0.71; O 0.74 1.14 2.73; O -1.86 -0.53 2.36; O 1.22 2.84 0.23; O 2.05 0.48 -2.33; Zn -1.59 -2.30 1.48; O 0.21 -2.69 1.73; O -0.78 -1.73 -2.61; Ga 0.28 2.71 1.79; O 3.26 0.38 0.30; O -0.40 2.44 -2.27; O -1.55 2.51 1.64"}, "cell's_gap_eV": {"r²SCAN": 1.51, "HSE06": 2.72, "DD-PBE0": 3.8, "HISS": 3.64, "HSE06, relaxed": 2.77}, "calculated_static_permittivity_in_the_correction": 11.7, "charges": [{"charge": "+1", "starting_structures": "28", "hydrogen_is": "H on metal", "hydrogen": [{"nearest_O_Å": 2.836, "its_metals": "Zn at 1.79 Å (3 O), In at 1.92 Å (4 O)", "Bader_charge_e": -0.46}], "from_the_chosen_site_Å": 0.27, "film's_change": {"furthest_move": "Zn by 0.45 Å"}, "atoms_within_3.5_Å_xyz": "H 0.00 0.00 0.00; Zn 0.60 1.30 -1.07; In 1.39 -0.90 0.99; Zn -2.29 0.70 0.98; O 1.57 -2.22 -0.79; O 0.94 2.69 0.20; O 0.48 1.02 2.66; Zn 0.80 -1.38 -2.50; O 1.80 0.38 -2.36; O 3.02 0.29 0.25; O -2.96 0.63 -0.76; Ga 0.00 2.61 1.77; O -0.03 -2.73 1.64; O -2.12 -0.63 2.31; Zn -2.54 -1.15 -1.62; O -0.64 2.26 -2.27; O -1.04 -1.82 -2.63; Zn -1.86 -2.43 1.45; O -1.85 2.44 1.64", "H's_wavenumbers_cm⁻¹": [1172, 951, 677], "formation_energy_eV": {"r²SCAN": 3.42, "HSE06": 3.51, "DD-PBE0": 4.0, "HISS": 4.13, "HSE06, relaxed": 3.53}, "of_which_the_images'_correction_in_r²SCAN_eV": 0.14, "to_add_for_a_free_energy_eV": {"for its O, against 0.2 bar of O₂": {"100 °C": -0.39}, "for its H, against 0.05 bar of H₂": {"100 °C": 0.29, "250 °C": 0.41}, "note": "Those two gases can't be in equilibrium together. In H₂, water sets a far lower potential for O, which wasn't calculated."}}, {"charge": "0", "starting_structures": "12, of which 2 gave electrons to the conduction band and 1 trapped their charge elsewhere in the film", "hydrogen_is": "H on metal", "hydrogen": [{"nearest_O_Å": 2.723, "its_metals": "Zn at 1.69 Å (3 O), Zn at 1.72 Å (3 O)", "Bader_charge_e": -0.46}], "trapped_electrons": {"of_the_highest_filled_level": "In with 4 O has 33% (and gains 0.49 e)"}, "from_the_chosen_site_Å": 1.28, "film's_change": {"furthest_move": "O by 1.16 Å", "move_over_0.5_Å": "3 O", "bonds_broken": "2 Zn–O", "bonds_made": "1 Ga–O and 2 Zn–O"}, "trapped_electrons'_Kohn–Sham_level_eV": {"r²SCAN": -0.13, "HSE06": -0.69, "DD-PBE0": -1.61, "HISS": -1.17, "HSE06, relaxed": -0.76}, "formation_energy_eV": {"r²SCAN": 4.61, "HSE06": 4.56, "DD-PBE0": 4.63, "HISS": 4.96, "HSE06, relaxed": 4.55}}, {"charge": "−1", "starting_structures": "122, of which 57 gave electrons to the conduction band and 6 trapped their charge elsewhere in the film", "hydrogen_is": "H on metal", "hydrogen": [{"nearest_O_Å": 2.779, "its_metals": "Zn at 1.75 Å (3 O), In at 1.87 Å (5 O)", "Bader_charge_e": -0.44}], "trapped_electrons": {"of_the_highest_filled_level": "Zn with 3 O has 17% (and gains 0.54 e), Zn with 3 O has 13% (and gains 0.33 e), In with 5 O has 8% (and gains 0.33 e)", "closest_of_those_metals": "Zn–Zn at 2.67 Å, against 3.00 in the perfect film"}, "from_the_chosen_site_Å": 0.31, "film's_change": {"furthest_move": "O by 2.49 Å", "move_over_0.5_Å": "2 O and 2 Zn", "bonds_broken": "1 In–O and 2 Zn–O", "bonds_made": "2 Ga–O"}, "atoms_within_3.5_Å_xyz": "H 0.00 0.00 0.00; Zn 0.56 1.27 -1.06; In 1.32 -0.80 1.04; O 1.55 -2.18 -0.73; Zn 0.75 -1.35 -2.42; O 0.41 1.05 2.64; O 0.83 2.78 0.15; Zn -2.73 0.75 0.67; O 1.78 0.39 -2.35; O 2.94 0.37 0.26; Zn -2.57 -0.92 -1.40; Ga -0.13 2.60 1.71; O -2.29 -0.56 2.14; O -0.09 -2.72 1.70; O -0.76 2.22 -2.20; O -1.13 -1.70 -2.54; Zn -1.91 -2.37 1.48; O -1.97 2.38 1.58", "H's_wavenumbers_cm⁻¹": [1331, 1012, 670], "trapped_electrons'_Kohn–Sham_level_eV": {"r²SCAN": -0.69, "HSE06": -1.38, "DD-PBE0": -2.33, "HISS": -1.92, "HSE06, relaxed": -1.36}, "formation_energy_eV": {"r²SCAN": 4.65, "HSE06": 4.36, "DD-PBE0": 4.04, "HISS": 4.69, "HSE06, relaxed": 4.32}, "of_which_the_images'_correction_in_r²SCAN_eV": 0.06, "to_add_for_a_free_energy_eV": {"for its O, against 0.2 bar of O₂": {"100 °C": -0.39}, "for its H, against 0.05 bar of H₂": {"100 °C": 0.3}, "note": "Those two gases can't be in equilibrium together. In H₂, water sets a far lower potential for O, which wasn't calculated."}}], "level_(+1/−1)_from_the_conduction_edge_eV": {"r²SCAN": 0.62, "HSE06": 0.42, "DD-PBE0": 0.02, "HISS": 0.28, "HSE06, relaxed": 0.4}, "stable_charge_at_the_conduction_edge,_before_any_hop": {"r²SCAN": "+1", "HSE06": "+1", "DD-PBE0": "+1", "HISS": "+1", "HSE06, relaxed": "+1"}, "those_methods_agree_on_it": true, "formation_energy_of_this_site's_vacancy_with_no_H,_before_any_settling_elsewhere,_by_charge_eV": {"+2": {"r²SCAN": 4.2, "HSE06": 4.61, "DD-PBE0": 5.59, "HISS": 5.72, "HSE06, relaxed": 4.59}, "0": {"r²SCAN": 3.7, "HSE06": 3.5, "DD-PBE0": 3.59, "HISS": 3.99, "HSE06, relaxed": 3.49}}, "energy_of_filling_it_from_H₂,_for_each_H,_with_electrons_at_the_conduction_edge_eV": {"from charge 0 to +1": {"r²SCAN": -0.28, "HSE06": 0.02, "DD-PBE0": 0.41, "HISS": 0.13, "HSE06, relaxed": 0.04}, "from charge +2 to +1": {"r²SCAN": -0.78, "HSE06": -1.1, "DD-PBE0": -1.59, "HISS": -1.59, "HSE06, relaxed": -1.06}}, "notes": ["At charge 0, in r²SCAN, the highest filled level lies over the conduction edge or within 0.6 eV of it, so in a larger cell the band may take its electrons.", "At charge −1, the film doesn't go back once the defect is undone, but in r²SCAN stays 1.58 eV over where it began."], "note_on_the_runs": "A run of rough relaxations has up to four, with the time of all and the steps of the longest.", "run_times": ["rough r²SCAN relaxations of a search, in our DFT code, 15 runs (154 atoms): 47 to 323 s each on 8 vCPUs (AMD EPYC).", "relaxations with a learned potential, and not DFT, 2 runs (154 atoms): 6 to 8 s each on one shared H100.", "rough r²SCAN relaxations of a search, in our DFT code, 65 runs (154 atoms): 108 to 2,163 s each on 4 vCPUs (AMD EPYC, AMD EPYC 9755, Intel Xeon).", "r²SCAN relaxation and single point, in our DFT code, 5 runs (154 atoms): 229 to 382 s each on 8 vCPUs (AMD EPYC, AMD EPYC 9755).", "single points in HSE06, DD-PBE0, HISS, with the search for lower states, in our DFT code, 3 runs (154 atoms): 37 to 72 s each on one H100.", "HSE06 relaxation and single point, in our DFT code, 3 runs (154 atoms): 24 to 39 s each on one H100.", "single points in HSE06, DD-PBE0, HISS, with the search for lower states, in our DFT code, 2 runs (154 atoms): 47 to 55 s each on one H200.", "HSE06 relaxation and single point, in our DFT code, 2 runs (154 atoms): 19 to 20 s each on one H200.", "r²SCAN force constants by finite differences, in our DFT code, 3 runs (154 atoms): 148 to 293 s each on 8 vCPUs (AMD EPYC, AMD EPYC 9755).", "the molecule O₂ in each method, in our DFT code (2 atoms): 270 s on 8 vCPUs (AMD EPYC).", "the molecule H₂ in each method, in our DFT code (2 atoms): 46 s on one H200.", "r²SCAN relaxation and single point, in our DFT code (154 atoms): 11 s on one H200.", "single points in r²SCAN, HSE06, DD-PBE0, HISS, with the search for lower states, in our DFT code (154 atoms): 92 s on one H200.", "single points in HSE06, with the search for lower states, in our DFT code (154 atoms): 34 s on one H200."]}